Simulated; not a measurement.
{"formula": "K3PaCl7", "space_group": "Cm", "property": "refractive index and optical absorption", "method": {"name": "r²SCAN+rVV10 by independent particles, moved to HSE06's gap, without excitons, local fields, phonons or spin–orbit coupling", "program": "dft", "known_error": "We have no test on magnets, and in our tests on 54 other crystals with direct gaps over 1.2 eV, it missed the refractive index measured below the gap by 3% on average."}, "notes": ["Spin–orbit coupling, which is left out, splits a partly filled f shell, and may change the gap and this spectrum markedly.", "The onsets share the error of HSE06's gap. We have no test on such magnets, and in our tests on four magnetic dioxides of actinides HSE06 missed the measured gap by 0.3 eV on average.", "Coordinates of k are in the reciprocal axes of the conventional cell.", "The remaining notes are on the crystal's structure and ground state.", "Few compounds of Pa have been made, so a missing competing phase is likelier than usual.", "A partly filled 5f shell has several states in r²SCAN, and a calculation can end in one that is up to 0.1 eV per atom above the lowest, with another gap and another ranking of the magnetic orders.", "r²SCAN puts the filled 5f levels of protactinium too high and the empty ones too low, so the real gap may be much wider than r²SCAN's, as it was by 1.5 to 2 eV in our tests of three dioxides.", "With spin–orbit coupling a gap in r²SCAN+rVV10 is usually too narrow, so it needn't be nearer the real one than the gap without.", "r²SCAN+rVV10 can choose the wrong magnetic order, or give one to a crystal that really has none."], "caution": "Some of these results are doubtful; see the notes after them.", "structure": {"cell": {"a": 10.536, "b": 9.779, "c": 8.093, "beta": 125.68}, "sites": [["K", "2a", 0, 0, 0], ["K", "4b", -0.0035, 0.2763, 0.4095], ["Pa", "2a", 0.4464, 0, 0.8566], ["Cl", "2a", 0.143, 0, 0.476], ["Cl", "2a", 0.3033, 0, 0.0425], ["Cl", "2a", 0.6367, 0, 0.7399], ["Cl", "4b", 0.1453, 0.3264, 0.1639], ["Cl", "4b", 0.3785, 0.2575, 0.6913]], "relaxed_in": "r²SCAN+rVV10", "starting_structure": "a calculated one from the Alexandria database"}, "values": {"refractive_index_at_long_wavelengths": 1.62, "electronic_permittivity": 2.62, "refractive_index_at_589_nm": 1.64, "refractive_index_at_589_nm_by_polarisation": {"at 8° from a": 1.62, "nearly perpendicular to the ab plane": 1.64, "along b": 1.65}, "birefringence_at_long_wavelengths": 0.022, "birefringence_at_589_nm": 0.026, "abbe_number": 46, "onset_of_direct_absorption_at_1_per_μm_eV": 4.94, "onset_above_band_gap_eV": 1.67, "onset_of_direct_absorption_at_10_per_μm_eV": 4.99, "direct_absorption_at_589_nm_per_μm": 0, "efficiency_of_an_ideal_solar_cell_0.5_μm_thick_by_direct_absorption_percent": 0.3}, "ground_state": {"method": "r²SCAN+rVV10", "program": "dft", "energy_above_hull_meV_per_atom": 28, "magnetic_order": "ferromagnetic", "kind_of_order_is_decided_in_this_method": false}, "notes_on_the_results": {"notes": ["Every transition is moved up by 2.17 eV, which makes the least direct gap 3.28 eV, as in HSE06. That is also its band gap, to within 0.02 eV.", "The transition across r²SCAN+rVV10's least direct gap, at the zone-boundary point k = (1, 0, −0.5), is forbidden or nearly so: its Kane energy 2|p|²/m is under 0.01 eV. No transition at that point up to 3.0 eV higher has a mean Kane energy of 1 eV.", "Direct absorption that is under 1 per μm, but can still matter in a thick piece, begins at the least direct gap of 3.28 eV.", "Some polarisation reaches 1 per μm at 4.93 eV, but from 5.24 to 5.49 eV none does, and only at 6.01 eV do they all. The first polarisation lies nearly perpendicular to the ab plane and the last at 15° from a, 83° apart. In between, the strongest absorption falls back to 0.00 per μm, at 5.29 eV.", "Up to 10 eV, the mean ε₂, smoothed by 0.1 eV, has 5 peaks, of which the lowest in energy and the most prominent are 0.38 at 5.0 eV, 1.4 at 6.8 eV, 2.1 at 8.7 eV and 2.2 at 9.2 eV.", "The shift exceeds the gap that it corrects, so the strength of the absorption near the edge is uncertain. Where that absorption is strong, the index is uncertain too, even at long wavelengths. In a magnet one shift for all transitions is crude, and those within an ion's own shell, which colour many such crystals, are missing. With Pa, spin–orbit coupling could lower the edge by anything from almost nothing to about 1.2 eV, and no value from this spectrum is corrected for that. If p, d or f levels of Pa form a band edge, spin–orbit coupling mixes them, which can brighten a weak or forbidden transition, though not one that parity forbids, and can shrink the spread between polarisations. r²SCAN+rVV10 misplaces the f levels of Pa, so the transitions from or to them are unreliable.", "A weaker band lies below the main absorption, and the onset at 1 per μm may be either's.", "The remaining notes are on the crystal's structure and ground state.", "The ground state's moments on protactinium are the spins alone, without the orbital moments that spin–orbit coupling brings. The real moments on protactinium, and their order, may be quite different, or they may vanish.", "The magnetic order is undecided, since the lowest states are too close to rank with confidence. The spins lie 7.2 Å or more apart and hardly couple, so they would be paramagnetic at all but the lowest temperatures."]}, "run_times": {"this_property": ["HSE06 single point with band energies, 2 runs (11 atoms, 3×3×3 k-mesh, bands at 5 k-points, spin-polarised): 3.3 to 4.1 min each on 16 vCPUs (Intel Xeon).", "PBEsol+U single point, 2 runs (11 atoms, 2×2×2 k-mesh, spin-polarised): 9 to 20 s each on 4 vCPUs (Intel Xeon).", "PBEsol+U search for the lowest filling of the orbitals (11 atoms, 2×2×2 k-mesh, spin-polarised, light settings): 33 s on 4 vCPUs (Intel Xeon).", "r²SCAN+rVV10 single point with independent-particle optics, 2 runs (11 atoms, 128 k-points, spin-polarised): 1.7 min (1 k-point for the optics, 30 empty bands) and 9.5 min (72 empty bands, k·p interpolation between the k-points) on 16 vCPUs (Intel Xeon).", "Together these used 5.0 vCPU-hours."]}}